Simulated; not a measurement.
{"formula": "TeO2", "space_group": "Pmc2_1", "property": "surface energy and band edges", "of": {"face": "(1 1 0)", "termination": "O, with TeO at 0.79 Å beneath it as cut"}, "method": {"name": "r²SCAN+rVV10 on a slab, with HSE06 for the band edges that are marked so", "program": "dft", "known_error": "In our tests on ten faces, ionisation energies were on average 0.4 eV off in HSE06 and 0.8 in r²SCAN, and up to 1.1 and 1.7 too low (MgO), and seven faces' affinities 0.3 and 0.4 eV off on average, and up to 0.9 and 1.2; the surface energy is untested."}, "notes": ["Layers, chains or molecules can stay where the learned potential left them, with forces under the limit, so the outer atoms' moves are unsure.", "The cut breaks 3.7 Te–O (1.94 Å) bonds per nm², for the two new faces together.", "The slab is bare and stoichiometric. A learned potential (PET-OMat) chose its cut and starting positions, from which r²SCAN+rVV10 relaxed it, with its middle held. A reconstruction may have been missed.", "The values leave out spin–orbit coupling.", "The remaining notes are on the crystal's structure and ground state.", "The gap in r²SCAN+rVV10 is typically 20 to 30% too narrow, by our tests."], "caution": "Some of these results are doubtful; see the notes after them.", "structure": {"cell": {"a": 5.342, "b": 4.349, "c": 7.773}, "sites": [["Te", "2a", 0, 0.1172, 0], ["Te", "2b", 0.5, 0.2818, 0.3622], ["O", "2a", 0, 0.2174, 0.2323], ["O", "2b", 0.5, 0.3068, 0.921], ["O", "4c", 0.2494, 0.2017, 0.5375]], "relaxed_in": "r²SCAN+rVV10", "starting_structure": "a calculated one from the Alexandria database", "slab": {"atoms": 72, "thickness_A": 20.2, "surface_cell": {"a": 6.89, "b": 7.77, "gamma": 90.0}}}, "values": {"surface_energy_J_per_m2": 0.52, "ionisation_energy_eV": 7.23, "electron_affinity_eV": 3.74, "ionisation_energy_hse06_eV": 7.77, "electron_affinity_hse06_eV": 3.45, "gap_at_face_eV": 3.5, "tensile_surface_stress_averaged_over_directions_N_per_m": 0.6, "outer_atoms_move_out_from_slab_middle_A": {"O": 0.38}}, "ground_state": {"method": "r²SCAN+rVV10", "program": "dft", "energy_above_hull_meV_per_atom": 41, "magnetic_order": "none"}, "notes_on_the_results": {"notes": ["Relaxing forms new Te–O bonds of 1.92 Å in place of severed ones.", "It moves O atoms by up to 1.0 Å, so the values are of a face that has rearranged, and may no longer end as it was cut.", "Relaxed in a learned potential, the crystal itself gains a little by distorting, which may have lowered this surface energy by up to 0.05 J/m².", "The surface stress isn't converged with thickness: a thinner slab gives 0.9 N/m.", "The remaining notes are on the crystal's structure and ground state.", "The crystal lies 41 meV per atom above another structure of this formula, a measured one (COD 1530871) in space group P4_32_12, whose strongest bonds, judged by their lengths, form a three-dimensional network."]}, "run_times": {"this_property": ["The learned potential PET-OMat, first guess at the structure, which DFT may not use (12 atoms): 6 s on 4 vCPUs (AMD EPYC).", "The learned potential PET-OMat, screening and relaxations of candidate slabs, 5 runs (at most 128 atoms): from 90 s (1 face) to 18 min (13 faces) on 16 vCPUs, summing to 31 min.", "r²SCAN+rVV10 relaxation in a fixed cell, 2 runs (9 k-points, cell with vacuum): 44 s (48 atoms, 8 steps) and 2.1 min (72 atoms, 9 steps) on 16 vCPUs (Intel Xeon).", "r²SCAN+rVV10 single point, 15 runs: from 14 s (48 atoms, 4 k-points, cell with vacuum) to 7.4 min (96 atoms, 52 k-points, cell with vacuum) on 16 vCPUs (Intel Xeon), summing to 31 min.", "r²SCAN+rVV10 single point, 5 runs: from 17 s (12 atoms, 72 k-points) to 30 s (24 atoms, 36 k-points) on 4 vCPUs (Intel Xeon), summing to 1.9 min.", "r²SCAN+rVV10 single point with band energies (72 atoms, 9 k-points, bands at 16 k-points, cell with vacuum): 85 s on 16 vCPUs (Intel Xeon).", "r²SCAN+rVV10 single point with band energies, 2 runs (12 atoms, bands at 1 k-point): 12 s (32 k-points) and 12 s (54 k-points) on 4 vCPUs (Intel Xeon).", "HSE06 single point with band energies (12 atoms, 32 k-points, bands at 3 k-points): 20 s on 16 vCPUs (AMD EPYC).", "HSE06 single point (48 atoms, 4 k-points, cell with vacuum): 1.8 min on 16 vCPUs (Intel Xeon).", "Together these used 19 vCPU-hours.", "These runs were for 5 cuts of its faces together."]}}